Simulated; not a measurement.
{"formula": "K3Si(NO3)F6", "space_group": "P6_3/mmc", "property": "Seebeck coefficient against doping and temperature", "of": {"carriers": "electrons"}, "method": {"name": "Boltzmann equation at a constant relaxation time, on r²SCAN's bands with spin–orbit coupling", "program": "The DFT code and BoltzTraP2 26.3.1", "known_error": "In our only tests with gaps over 1 eV in r²SCAN, on three oxides and TiCoSb, whose gaps reach 2.2 eV, it fell short of all 14 measured coefficients, typically by a third. Our checks add no k-points between the lines that a note describes, so a value can occasionally be off by several times what they show, above all where many bands cross near an edge, as in a supercell."}, "notes": ["Each mass is that of one parabolic band with as many electrons and the same conductivity or Seebeck coefficient.", "The values without an axis are for grains of all orientations side by side.", "While one sign of carrier conducts, the coefficient depends on how the relaxation time changes with energy, and not on its length. The second set of values has scattering in proportion to the density of states, which in doped crystals missed measurements by more, nearly always falling short, and sometimes had the wrong sign.", "The highest power factor is sought among the dopings of 10¹⁷ to 10²¹ per cm³ that give the coefficient the carriers' own sign, and leave the Fermi level within 0.5 eV of the gap.", "Doping only moves the Fermi level in the static crystal's bands, which is crude at 10²¹ per cm³. Phonon drag and polarons are left out, and whether the crystal can be so doped or so heated isn't calculated.", "The remaining notes are on the crystal's structure and ground state.", "The gap in r²SCAN is typically 20 to 30% too narrow, by our tests."], "caution": "Some of these results are doubtful; see the notes after them.", "structure": {"cell": {"a": 5.588, "c": 14.282}, "sites": [["K", "2b", 0, 0, 0.25], ["K", "4f", "1/3", "2/3", 0.5902], ["Si", "2a", 0, 0, 0], ["N", "2c", "1/3", "2/3", 0.25], ["O", "6h", 0.4629, 0.9258, 0.25], ["F", "12k", 0.1431, 0.2862, 0.0684]], "relaxed_in": "r²SCAN", "starting_structure": "a calculated one from the Materials Project"}, "values": {"net_doping_per_cm3": [1e+18, 1e+19, 1e+20, 1e+21], "seebeck_coefficient_microvolt_per_K": {"300 K": [-686, -488, -292, -108], "600 K": [-745, -547, -348, -147], "900 K": [-765, -566, -367, -163]}, "seebeck_coefficient_with_scattering_by_density_of_states_microvolt_per_K": {"300 K": [-625, -426, -231, -52], "600 K": [-705, -506, -308, -108], "900 K": [-736, -538, -339, -135]}, "seebeck_coefficient_by_axis_microvolt_per_K": {"a": {"300 K": [-694, -496, -300, -115], "600 K": [-750, -551, -353, -151], "900 K": [-768, -569, -370, -166]}, "c": {"300 K": [null, null, null, null], "600 K": [null, null, null, null], "900 K": [null, null, null, null]}}, "conductivity_over_relaxation_time_1e18_per_ohm_m_s": {"300 K": [0.0034, 0.034, 0.33, 2.4], "600 K": [0.0016, 0.016, 0.16, 1.3], "900 K": [0.00099, 0.0099, 0.098, 0.83]}, "conductivity_over_relaxation_time_by_axis_1e18_per_ohm_m_s": {"a": {"300 K": [0.0043, 0.043, 0.42, 3.2], "600 K": [0.0021, 0.021, 0.21, 1.7], "900 K": [0.0013, 0.013, 0.13, 1.1]}, "c": {"300 K": [null, null, null, null], "600 K": [null, null, null, null], "900 K": [null, null, null, null]}}, "fermi_level_above_the_conduction_band_bottom_eV": {"300 K": [-0.15, -0.09, -0.03, 0.04], "600 K": [-0.37, -0.25, -0.13, 0.0], "900 K": [-0.6, -0.42, -0.24, -0.06]}, "conductivity_mass_in_electron_masses": {"300 K": [8.2, 8.2, 8.5, 12], "600 K": [17, 17, 18, 22], "900 K": [28, 28, 29, 34]}, "seebeck_mass_in_electron_masses": {"300 K": [4.4, 4.4, 4.4, 3.9], "600 K": [3.5, 3.5, 3.5, 3.0], "900 K": [2.7, 2.7, 2.7, 2.3]}, "highest_power_factor_over_relaxation_time_1e10_W_per_m_K2_s": {"300 K": 3.8, "600 K": 3.2, "900 K": 2.4}, "doping_at_that_power_factor_per_cm3": {"300 K": 4e+20, "600 K": 5e+20, "900 K": 7e+20}, "seebeck_coefficient_at_that_power_factor_microvolt_per_K": {"300 K": -182, "600 K": -201, "900 K": -202}, "gap_of_these_bands_eV": 4.07}, "ground_state": {"method": "r²SCAN", "program": "dft", "energy_above_hull_meV_per_atom": 0, "magnetic_order": "none"}, "notes_on_the_results": {"notes": ["The electrons are so heavy that they may hop rather than move in bands, which the calculation assumes.", "The bands have a gap of 4.07 eV, against a gap of 4.07 eV without spin–orbit coupling.", "The sums count the calculated bands' states within 1.2 eV of the band edges, with BoltzTraP2's limit on the Fermi function's argument (fd._FD_XMAX) set to 60. For the second set, our script finds the mean squared velocity at each energy in bins of 0.005 meV, on up to eight randomly shifted k-meshes.", "BoltzTraP2 interpolated the bands from 56 k-points that symmetry leaves distinct, and misses further points near the edges by about 1 meV. The crystal's lattice planes lie up to 14.3 Å apart, so each k-point near a band edge was put on a line of 12 across the zone, at right angles to those planes. As a check, the sums were repeated with lines of half as many, and with a Fourier series that is smoother from one line to the next, each time with other random shifts. That changes the given tables of Seebeck coefficients and conductivities by 3% or less, with a coefficient's size taken as at least 86 μV/K and at most 500. Any that it changes by over 5%, or doesn't give, is null, as is an axis's coefficient wherever its conductivity is. So is any mass or power factor that rests on one, or itself changes by over 10%, or whose best doping isn't settled."]}, "run_times": {"this_property": ["r²SCAN+SOC single point with band energies, 2 runs (28 atoms, 32 k-points): 15 s (bands at 16 k-points) and 28 s (bands at 20 k-points) on 16 vCPUs (Intel Xeon).", "r²SCAN+SOC single point with band energies (28 atoms, 32 k-points, bands at 46 k-points): 45 s on 16 vCPUs (Intel Xeon).", "BoltzTraP2, band interpolation and Boltzmann transport, 3 runs (28 atoms, 4 bands): from 7 s to 9 s (both of those: 56 irreducible k-points) on 4 vCPUs (AMD EPYC), summing to 24 s.", "Together these used 25 vCPU-minutes."]}}